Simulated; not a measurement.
{"formula": "HfTi5In6", "space_group": "Immm", "property": "magnetic ground state among collinear orders", "method": {"name": "r²SCAN", "program": "dft", "known_error": "On metals with no moment on V to Ni or in an f shell in our tests, it told rightly whether a magnet has a net moment or is an antiferromagnet in 4 of 7, gave moments to 7 of 18 that have no magnetic order, and made weak magnets' moments several times too large. Its competing phases and elements may have used any of our builds. Put on one zero, their energies agreed within 0.13 meV per atom in nine of ten, but about one magnetic run in fifty ended in another state."}, "notes": ["The moments are spins alone, and a site's is that within a sphere whose radius is about 0.4 of its atom's shortest bond.", "A label such as Ti1 counts that element's sites, in the structure's order.", "The values with spin–orbit coupling rest on a further run, with no atom moved and the spins started along c. All the others leave it out.", "r²SCAN can give a metal moments that are too large, or that the real one lacks, and can choose the wrong order."], "caution": "Some of these results are doubtful; see the notes after them.", "structure": {"cell": {"a": 4.227, "b": 8.746, "c": 12.747}, "sites": [["Hf", "2a", 0, 0, 0], ["Ti", "2d", 0.5, 0, 0.5], ["Ti", "4i", 0, 0, 0.3326], ["Ti", "4j", 0.5, 0, 0.1692], ["In", "4h", 0, 0.2467, 0.5], ["In", "8l", 0, 0.2516, 0.1678]], "relaxed_in": "r²SCAN", "starting_structure": "a calculated one from the Alexandria database"}, "values": {"magnetic_order": "antiferromagnetic", "kind_of_order_is_decided_in_this_method": true, "net_moment_μB_per_formula_unit": 0.0, "site_moments_μB": {"Ti1": [0.95, -0.95], "Ti2": [1.01, -1.01], "Ti3": [0.91, -0.91]}, "with_spin_orbit": {"sizes_of_spin_moments_μB": {"Ti": 0.95}}, "without_it_on_the_same_k_points": {"sizes_of_spin_moments_μB": {"Ti": 0.95}}, "list_of_orders": [{"order": "spins opposed in half of the Ti2–Ti3 pairs at 2.98 Å, all of the Ti1–Ti3 pairs at 4.22 Å, none of the Ti2–Ti2 pairs at 4.26 Å, none of the Ti3–Ti3 pairs at 4.31 Å and half of the Ti2–Ti3 pairs at 4.34 Å", "energy_meV_per_magnetic_atom": -8.1}, {"order": "the ground state's order (spins opposed in half of the Ti2–Ti3 pairs at 2.98 Å, all of the Ti1–Ti3 pairs at 4.22 Å, all of the Ti2–Ti2 pairs at 4.26 Å, none of the Ti3–Ti3 pairs at 4.31 Å and half of the Ti2–Ti3 pairs at 4.34 Å)", "energy_meV_per_magnetic_atom": -7.7}, {"order": "spins opposed in half of the Ti2–Ti3 pairs at 2.98 Å, none of the Ti1–Ti3 pairs at 4.22 Å, all of the Ti2–Ti2 pairs at 4.26 Å, none of the Ti3–Ti3 pairs at 4.31 Å and half of the Ti2–Ti3 pairs at 4.34 Å", "energy_meV_per_magnetic_atom": -2.2}, {"order": "spins opposed in all of the Ti2–Ti3 pairs at 2.98 Å, none of the Ti1–Ti3 pairs at 4.22 Å, none of the Ti2–Ti2 pairs at 4.26 Å, none of the Ti3–Ti3 pairs at 4.31 Å and all of the Ti2–Ti3 pairs at 4.34 Å", "energy_meV_per_magnetic_atom": 0}]}, "ground_state": {"method": "r²SCAN", "program": "dft", "energy_above_hull_meV_per_atom": 1}, "notes_on_the_results": {"notes": ["By their coarse meshes of k-points, the list's energies can be several meV off.", "Spins are opposed in half of the Ti2–Ti3 pairs at 2.97 Å and in half of the Ti1–Ti2 pairs at 3.00 Å.", "This is the lowest state found from 26 collinear starts. The list's distances and energies, per Ti, are from rougher runs with fewer k-points, on the structure relaxed from parallel spins. With the two compared states relaxed and with the full k-points, this state lies 11.0 meV per Ti below the state that parallel spins led to. The order that is lowest in the list has no final run to set against this one, so the pattern of the opposed spins is in doubt. Some spins of a parallel start turned over by themselves, so there is no relaxed parallel state to compare with. The list leaves out further states, from −1.4 up.", "In its magnetic order, a distortion strains the crystal by up to 0.6% and shifts atoms by up to 0.01 Å, which is averaged out in the structure that is given."]}}